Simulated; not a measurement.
{"formula": "IrSiS", "space_group": "P2_1/c", "property": "point defect", "of": {"defect": "interstitial H"}, "method": {"name": "HSE06 supercell at one k-point, with the atoms held where r²SCAN left them after a search in PBEsol, and corrected for its size", "program": "VASP 6.6.1, with our DFT code for the band gap and the permittivities, and pydefect 0.10.1 for the correction", "known_error": "Hydrogen's levels were 0.09 eV from measured ones on average in eight semiconductors."}, "notes": ["Charges from +1 to −1 were calculated, in a supercell of 72 atoms whose images lie 11.2 Å apart. There, at one mean-value k-point, away from Γ, VASP relaxed 14 defect structures with PBEsol, and then, with r²SCAN, the best at each charge that the defect held. A relaxation stops, often at its first step in the second functional, once it is predicted to gain under 4 meV more in the first or 8 meV in the second, and that gain is counted. One that runs out of steps may have up to 50 meV left. The size correction (after Kumagai and Oba) uses a static permittivity of 15.9 to 17.2 by axis.", "Only its likeliest places were calculated, so a lower one may have been missed. Only the nearest neighbours are listed, so longer bonds may be left out.", "The remaining notes are on the crystal's structure and ground state.", "The gap in r²SCAN is typically 20 to 30% too narrow, by our tests."], "values": {"host_band_gap_eV": 1.81, "stable_charges": [1, -1], "further_charges_may_be_stable": true, "transition_levels": [{"charges": "+1/-1", "above_valence_band_eV": 1.27, "below_conduction_band_eV": 0.54}]}, "structure": {"cell": {"a": 5.861, "b": 5.896, "c": 5.954, "beta": 111.6}, "sites": [["Ir", "4e", 0.2283, 0.005, 0.2079], ["Si", "4e", 0.1606, 0.1304, 0.8164], ["S", "4e", 0.3392, 0.6126, 0.1355]], "relaxed_in": "r²SCAN", "starting_structure": "a guess, made by putting other elements into another crystal's structure, and relaxing or resizing it with learned potentials"}, "ground_state": {"method": "r²SCAN", "program": "our DFT code", "energy_above_hull_meV_per_atom": 0, "magnetic_order": "none"}, "notes_on_the_results": {"notes": ["VASP then ran HSE06 on three of the defect's structures and on the perfect cell, with the atoms held. Those are the states that were stable in r²SCAN or might become so, and the hybrid hasn't tested any other charge. The valence-band top is the perfect cell's highest level, moved by r²SCAN's step from its k-point to the true top, and the gap of 1.8 eV is HSE06's by our DFT code. These values leave out spin–orbit coupling, which narrows the ground state's gap by 0.08 eV.", "As the Fermi level rises through the gap, the defect's charge goes from +1 to −1. (+1/−1) lies 1.27 eV above the valence-band top and 0.54 eV below the conduction-band bottom. It takes more than one electron at once, but there the charge 0 lies 0.04 eV higher, so near that a negative U isn't shown.", "Counting from the valence-band top, the study from r²SCAN's energies, in the same gap, has (+1/−1) at 1.35 eV.", "At a charge of +1, it has 1 Ir at 1.59 Å and 1 Si at 1.71 Å. At a charge of −1, it has 1 Si at 1.64 Å and 1 Ir at 1.77 Å."]}, "run_times": {"this_property": ["Our DFT code, r²SCAN single point (12 atoms, 48 k-points): 5 s on 4 vCPUs (AMD EPYC).", "Our DFT code, HSE06 single point with band energies (12 atoms, 80 k-points, bands at 7 k-points): 2.7 min on 16 vCPUs (Intel Xeon).", "Our DFT code, r²SCAN single point with band energies (12 atoms, 96 k-points, bands at 4 k-points): 16 s on 4 vCPUs (Intel Xeon).", "Our DFT code, r²SCAN DFPT Γ-point phonons, permittivity and Born charges with their ground state (12 atoms, 128 k-points, further k-points of its own for the field's response): 1.7 min on 16 vCPUs (AMD EPYC).", "pydefect, finite-size charge corrections, 16 runs: 2 to 3 s each on 4 vCPUs, summing to 33 s.", "Its runs, timed or not, include those on the perfect crystal, and the semilocal search for the defect's structures."]}}